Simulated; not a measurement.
{"formula": "CsScUSe5", "space_group": "Cmcm", "property": "electric field gradients and quadrupole couplings", "method": {"name": "r²SCAN+rVV10", "program": "dft", "known_error": "In our tests on 74 crystals, none a known magnet or with a U, 83 quadrupole couplings lay typically 10% from the measured ones, but small ones can be far off, and in four salts with nearly degenerate d orbitals Fe's Mössbauer splittings were mostly 1.6 to 3 times too large."}, "notes": ["The gradients are for atoms at rest. Vzz is the tensor's principal value of largest size. A coupling is the size of eQVzz/h, for the isotope's tabulated quadrupole moment Q (Stone, IAEA, INDC(NDS)-0833, 2021). A site's number counts its element's sites in the structure's order.", "Spin–orbit coupling is left out, which can move the gradients at and beside U. In our tests it moved some heavy elements' by next to nothing, and Bi's in Bi₂Se₃ by over half.", "The gradients are those of the magnetic state, whose order, uneven filling of the orbitals or slight distortion can give a site a gradient or an asymmetry that the structure's symmetry forbids. Where it makes a site's atoms differ, the largest is given. An NQR line leaves out the hyperfine field of that order, which would split it.", "The remaining notes are on the crystal's structure and ground state.", "A partly filled 5f shell has several states in r²SCAN, and a calculation can end in one that is up to 0.1 eV per atom above the lowest, with another gap and another ranking of the magnetic orders.", "The ground state's moments on uranium are the spins alone, without the orbital moments that spin–orbit coupling brings. The real moments on uranium, and their order, may be quite different, or they may vanish.", "r²SCAN puts the filled 5f levels of uranium too high and the empty ones too low, so the real gap may be much wider than r²SCAN's.", "r²SCAN+rVV10 can choose the wrong magnetic order, or give one to a crystal that really has none."], "structure": {"cell": {"a": 4.016, "b": 21.453, "c": 10.66}, "sites": [["Cs", "4c", 0, 0.1605, 0.25], ["Sc", "4a", 0, 0, 0], ["U", "4c", 0, 0.382, 0.25], ["Se", "4c", 0, 0.9794, 0.25], ["Se", "8f", 0, 0.2018, 0.6391], ["Se", "8f", 0, 0.4152, 0.5162]], "relaxed_in": "r²SCAN+rVV10", "starting_structure": "a calculated one from the Materials Project"}, "values": {"sites": {"Cs": {"Vzz_1e21_V_per_m2": 5.32, "asymmetry": 0.09, "isotope": "133Cs", "quadrupole_coupling_size_MHz": 0.442, "highest_NQR_line_MHz": 0.095}, "Sc": {"Vzz_1e21_V_per_m2": 1.89, "asymmetry": 0.44, "Vzz_axis": "towards a neighbouring Se", "isotope": "45Sc", "quadrupole_coupling_size_MHz": 10.0, "highest_NQR_line_MHz": 2.11}, "U": {"Vzz_1e21_V_per_m2": null}, "Se1": {"Vzz_1e21_V_per_m2": -3.07, "asymmetry": 0.25}, "Se2": {"Vzz_1e21_V_per_m2": 52.6, "asymmetry": 0.01}, "Se3": {"Vzz_1e21_V_per_m2": -3.83, "asymmetry": 0.02}}}, "ground_state": {"method": "r²SCAN+rVV10", "program": "dft", "energy_above_hull_meV_per_atom": 0, "magnetic_order": "antiferromagnetic"}, "notes_on_the_results": {"notes": ["In 10²¹ V/m², Vzz comes out as −19.5 (asymmetry 0.25) at U. That isn't given as a value, since the f shell may be partly filled, and this calculation can't be relied on for which of its orbitals are filled."]}, "run_times": {"this_property": ["r²SCAN+rVV10 single point with electric field gradients (32 atoms, 40 k-points, spin-polarised): 1.8 min on 16 vCPUs (AMD EPYC)."]}}